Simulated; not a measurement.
{"material": "amorphous Ge₆₇Ta₁₆Ti₁₀Al₇ oxide", "family": "optical oxide films and glasses", "design": {"base": "Ge", "second": "Al", "second_percent": 7, "third": "Ti", "third_percent": 10, "fourth": "Ta", "fourth_percent": 16}, "nominal_atomic_percent": {"Al": 2.3, "Ge": 22.0, "O": 67.16, "Ta": 5.25, "Ti": 3.28}, "method": "One cell of this glass, which learned potentials quenched from the melt and DFT then relaxed. One cell's values scatter about the glass's. Springs kept the hot anions from pairing. So fast a quench leaves more disorder than a real glass has, and the composition may really crystallise or unmix. VASP then calculated the cells in r²SCAN+rVV10 at one k-point, without spin. A cell counts as relaxed if no force is over 0.15 eV/Å. A learned potential proposes how the ions follow a strain or a field, and directions in which it slides are pinned. That can leave one cell's modulus a fifth too high. The moduli are Voigt's averages, an upper bound. Neighbours are counted within 1.32 times the cation's usual distance to its three nearest anions, and their means are over the cations. The mean bond length averages each kind of bond's median. The formation energy is from the elements' crystals and molecules, whose runs had their own cutoff and k-meshes, with no correction. The electrons' responses are plain r²SCAN's. The spectrum is of independent electrons on a finer mesh, with the empty bands raised by HSE06's shift. Tauc's line is fitted where α is 30,000 to 200,000 per cm, and no gap is given where it ends well below the cells' lowest transitions. The index is at 633 nm, from ε∞ in a finite field, with that spectrum's dispersion.", "check_against_measurements": {"summary": "Against measurements on dense films and bulk glasses of oxides and oxynitrides, this method's mean error, and its root-mean-square error in a change, were: density 1% low and 5% (45 cases); Young's modulus 18% low and 21% (29 cases); index 1% high and 3% (34 cases); dielectric constant κ 3% low and 37% (76 cases); Tauc gap 13% low and 23% (31 cases, and 1 with no value). Over amorphous materials of all sorts, they were 1% high and 2% for 50 bond lengths, and 1% high and 13% for 53 coordination numbers. No formation energy or thermal conductivity was compared.", "properties": {"density": {"bar": "met", "least_change_taken_as_resolved": "12%"}, "Young's modulus": {"bar": "missed, with an error in a change of 21% (23% among films), against a bar of 11% and 64% for predicting no change", "least_change_taken_as_resolved": "26%"}, "refractive index": {"bar": "missed, with an error in a change of 4.1% among films, against a bar of 3.5% and 19% for predicting no change", "least_change_taken_as_resolved": "7%"}, "dielectric constant κ": {"bar": "missed, with an error in a change of 37% (45% among films), against a bar of 15% and 90% for predicting no change", "least_change_taken_as_resolved": "57%"}, "Tauc gap": {"bar": "missed, with an error in a change of 23%, against a bar of 9% and 39% for predicting no change", "least_change_taken_as_resolved": "26%"}, "mean bond length": {"bar": "missed, with an error in a change of 2.7% among films, against a bar of 2% and 22% for predicting no change", "least_change_taken_as_resolved": "4%"}, "mean coordination number": {"bar": "missed, with an error in a change of 13% (15% among films), against a bar of 10% and 69% for predicting no change", "least_change_taken_as_resolved": "17%"}}}, "atoms_in_the_cell": {"Al": 3, "Ge": 22, "O": 67, "Ta": 5, "Ti": 3}, "density_g_per_cm3": 4.428, "youngs_modulus_gpa": 63.779, "mean_coordination": 4.545, "mean_bond_length_angstrom": 1.814, "formation_energy_ev_per_atom": -2.181, "static_dielectric_constant": 8.61, "refractive_index": 1.784, "tauc_gap_ev": 4.857, "bulk_modulus_gpa": 39.369, "shear_modulus_gpa": 25.927, "electronic_dielectric_constant": 3.095, "hse06_gap_between_levels_at_gamma_ev": 4.571, "failures": [], "structure_from_the_learned_potential": {"cubic_cell_side_angstrom": 11.31, "positions_angstrom": {"Al": [[3.278, 9.137, 3.993], [0.88, 8.944, 0.724], [0.532, 8.476, 8.762]], "Ge": [[3.662, 1.519, 11.17], [9.931, 4.037, 10.54], [11.256, 3.114, 2.837], [4.406, 3.646, 5.708], [0.391, 10.232, 4.72], [7.822, 0.323, 3.361], [9.927, 10.862, 9.247], [2.479, 4.184, 1.28], [9.996, 7.164, 11.026], [3.57, 8.051, 7.577], [7.903, 3.917, 8.261], [4.359, 6.731, 4.693], [8.847, 8.924, 5.059], [2.978, 0.973, 8.452], [4.565, 10.874, 6.305], [5.942, 3.586, 10.485], [10.593, 0.23, 2.049], [7.477, 6.284, 3.967], [3.356, 7.101, 1.584], [3.028, 9.581, 10.02], [5.539, 5.897, 8.75], [7.633, 9.502, 10.975]], "O": [[5.789, 3.565, 6.709], [0.264, 3.596, 10.66], [8.31, 3.076, 6.802], [8.851, 0.479, 1.952], [7.954, 10.006, 4.012], [6.785, 3.061, 2.335], [4.066, 0.812, 1.494], [4.051, 5.07, 4.79], [5.335, 2.641, 4.477], [9.655, 3.822, 2.819], [6.124, 0.438, 2.764], [5.017, 6.62, 1.435], [7.074, 2.848, 9.387], [7.135, 5.491, 8.122], [1.578, 1.996, 8.537], [4.287, 1.515, 9.493], [1.193, 0.132, 5.727], [2.137, 0.619, 10.776], [6.028, 7.148, 4.415], [3.917, 3.749, 2.241], [2.56, 5.803, 0.706], [8.881, 3.047, 0.276], [4.558, 6.529, 7.45], [6.849, 4.768, 0.178], [1.809, 8.058, 7.609], [9.502, 4.237, 8.891], [10.737, 7.28, 9.466], [10.998, 7.734, 0.98], [2.764, 3.232, 6.106], [3.607, 8.032, 5.6], [1.559, 9.376, 3.812], [0.244, 10.472, 1.177], [4.925, 9.439, 7.308], [6.854, 9.386, 9.354], [2.542, 8.515, 1.09], [4.786, 4.495, 9.531], [7.958, 1.613, 4.511], [5.926, 6.887, 10.138], [0.024, 1.799, 1.682], [3.792, 8.164, 9.373], [10.506, 9.198, 5.481], [3.143, 1.68, 3.718], [1.106, 4.292, 2.335], [8.51, 11.226, 8.195], [3.886, 10.586, 4.802], [6.203, 0.163, 6.6], [4.199, 10.297, 11.095], [3.576, 0.994, 6.758], [2.538, 2.944, 0.05], [9.3, 10.038, 10.66], [6.863, 10.984, 0.315], [3.249, 7.239, 3.366], [9.603, 5.47, 0.218], [7.926, 8.903, 6.572], [7.65, 5.986, 2.215], [6.389, 8.724, 0.858], [8.804, 7.295, 4.433], [4.507, 9.391, 2.664], [0.508, 2.588, 4.419], [7.527, 4.665, 4.594], [2.819, 10.556, 8.546], [1.325, 9.138, 10.285], [8.307, 7.734, 11.174], [10.929, 9.886, 8.271], [10.655, 11.27, 3.774], [10.63, 1.027, 9.87], [5.232, 2.488, 0.338]], "Ta": [[8.153, 4.109, 1.658], [2.036, 1.742, 5.133], [7.1, 10.141, 7.678], [4.979, 2.251, 2.59], [5.304, 10.4, 1.335]], "Ti": [[6.529, 6.802, 0.482], [0.861, 1.887, 10.237], [7.212, 3.046, 5.389]]}}, "structure_relaxed_by_dft": {"cubic_cell_side_angstrom": 11.252, "positions_angstrom": {"Al": [[3.254, 9.078, 3.978], [0.909, 8.922, 0.713], [0.531, 8.464, 8.702]], "Ge": [[3.666, 1.295, 11.121], [9.906, 4.001, 10.514], [11.192, 3.17, 2.848], [4.387, 3.61, 5.71], [0.403, 10.207, 4.725], [7.809, 0.303, 3.321], [9.884, 10.852, 9.197], [2.457, 4.121, 1.203], [9.941, 7.147, 10.981], [3.588, 8.05, 7.544], [7.877, 3.834, 8.229], [4.327, 6.683, 4.635], [8.821, 8.855, 5.013], [2.967, 1.049, 8.338], [4.554, 10.874, 6.213], [5.865, 3.441, 10.428], [10.576, 0.274, 2.046], [7.43, 6.233, 3.946], [3.321, 7.03, 1.546], [3.012, 9.654, 9.943], [5.505, 5.792, 8.701], [7.577, 9.422, 10.906]], "O": [[5.777, 3.531, 6.712], [0.32, 3.628, 10.679], [8.293, 3.01, 6.762], [8.842, 0.562, 1.932], [7.942, 9.891, 3.896], [6.72, 2.998, 2.357], [3.957, 0.74, 1.618], [4.126, 5.003, 4.706], [5.289, 2.558, 4.501], [9.587, 3.859, 2.821], [6.084, 0.402, 2.78], [4.974, 6.498, 1.477], [7.04, 2.745, 9.338], [7.125, 5.421, 8.108], [1.531, 2.025, 8.467], [4.247, 1.552, 9.418], [1.191, 0.164, 5.745], [2.072, 0.535, 10.674], [6.0, 7.134, 4.384], [3.927, 3.732, 2.157], [2.536, 5.754, 0.616], [8.854, 3.004, 0.294], [4.53, 6.493, 7.427], [6.752, 4.663, 0.179], [1.824, 8.027, 7.58], [9.486, 4.144, 8.855], [10.648, 7.292, 9.405], [10.984, 7.693, 0.978], [2.717, 3.308, 6.134], [3.602, 7.997, 5.554], [1.543, 9.345, 3.777], [0.257, 10.439, 1.165], [4.918, 9.436, 7.224], [6.789, 9.383, 9.296], [2.599, 8.506, 1.038], [4.725, 4.398, 9.482], [7.938, 1.563, 4.5], [5.876, 6.8, 10.077], [0.087, 1.837, 1.709], [3.829, 8.238, 9.341], [10.469, 9.145, 5.475], [3.037, 1.785, 3.739], [1.163, 4.296, 2.359], [8.482, 11.218, 8.131], [3.84, 10.57, 4.726], [6.196, 0.223, 6.514], [4.209, 10.5, 10.977], [3.586, 1.079, 6.661], [2.543, 2.8, 0.057], [9.254, 9.958, 10.567], [6.913, 10.864, 0.47], [3.174, 7.175, 3.332], [9.516, 5.455, 0.198], [7.885, 8.883, 6.519], [7.586, 5.946, 2.187], [6.184, 8.634, 0.737], [8.786, 7.214, 4.413], [4.545, 9.27, 2.706], [0.402, 2.657, 4.467], [7.448, 4.609, 4.564], [2.814, 10.565, 8.423], [1.329, 9.116, 10.217], [8.243, 7.707, 11.195], [10.922, 9.91, 8.215], [10.599, 11.236, 3.774], [10.557, 1.075, 9.874], [5.23, 2.282, 0.349]], "Ta": [[8.069, 4.059, 1.653], [1.947, 1.832, 5.165], [7.061, 10.135, 7.617], [4.9, 2.208, 2.606], [5.283, 10.328, 1.395]], "Ti": [[6.455, 6.721, 0.485], [0.878, 1.906, 10.194], [7.175, 2.986, 5.37]]}}, "run_times": ["melt and quench on the learned potential PET-MAD-S 1.6 (with VASP's single points, to correct its pressure), 6 runs (97 to 101 atoms): 5,868 to 7,641 s each on 4 vCPUs (Intel Xeon).", "r²SCAN+rVV10 relaxation in VASP, 6 runs (97 to 101 atoms): 1,033 to 4,757 s each on 16 vCPUs (AMD EPYC, Intel Xeon).", "r²SCAN response to a field in VASP, 4 runs (97 to 101 atoms): 1,451 to 3,905 s each on 16 vCPUs (AMD EPYC, Intel Xeon).", "r²SCAN response to a field in VASP (again, by damped steps, as the Born charges had missed their sum rule) (100 atoms): 2,806 s on 16 vCPUs (Intel Xeon).", "r²SCAN+rVV10 force constants in VASP, 4 runs (97 to 101 atoms): 945 to 2,093 s each on 16 vCPUs (AMD EPYC, Intel Xeon).", "r²SCAN+rVV10 elastic constants in VASP, 6 runs (97 to 101 atoms): 1,925 to 3,118 s each on 16 vCPUs (AMD EPYC, Intel Xeon).", "HSE06 levels in VASP, 4 runs (97 to 101 atoms): 328 to 445 s each on 16 vCPUs (AMD EPYC, Intel Xeon).", "r²SCAN optical spectrum in VASP, 4 runs (97 to 101 atoms): 662 to 2,069 s each on 16 vCPUs (AMD EPYC, Intel Xeon)."]}